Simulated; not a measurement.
{"formula": "La2Ni3Si5", "space_group": "Ibam", "property": "optical response and colour of a metal", "method": {"name": "r²SCAN", "program": "dft", "known_error": "In our tests on 21 metals, its reflectance near 633 nm missed the measured one by 4 percentage points in the median, but by 19 to 28 in copper, TiN and AuAl₂, and in an earlier test by 38 in VN."}, "notes": ["The spectrum is that of independent particles, without local fields or spin–orbit coupling. The free electrons' damping isn't calculated, but taken as 0.1 eV. The transitions between bands are smeared by 0.1 eV, and their lifetimes, which would smooth peaks and dips, are left out.", "A reflectance is a flat surface's at normal incidence, and the colour is that of its mirror reflection in daylight. They and ε are means over polarisations. The film is free-standing and has that mean ε, and the sunlight is AM1.5G. The sphere is far smaller than the wavelength, and a value for a range is a mean over photon energy.", "r²SCAN misplaces the f levels of La, so the transitions from or to them are unreliable.", "The lowest plasmon is taken as the first energy at which ε₁ rises through zero with an ε₂ under 2, or under 5 if that zero is sharp. The strongest peak of energy loss can lie far higher. Over 8 eV ε₁ often grazes zero, so the plasmon can be many eV wide, and another zero could have counted. Its energy hasn't been tested against measurement."], "values": {"unscreened_plasma_energy_of_free_electrons_eV": 3.26, "least_unscreened_plasma_energy_over_polarisations_eV": 2.43, "polarisation_of_plasmon_and_onset": "along c", "lowest_plasmon_eV": 15.75, "interband_onset_eV": null, "reflectance_percent": {"450 nm": 47, "550 nm": 48, "633 nm": 50, "650 nm": 49}, "permittivity_at_633_nm": {"ε1": 4.0, "ε2": 19}, "interband_ε2": {"0.5 eV": 68, "0.75 eV": 44, "1 eV": 31, "1.25 eV": 21, "1.5 eV": 19, "2 eV": 19, "3 eV": 15, "5 eV": 12}, "colour_CIELAB": {"L*": 75, "a*": 1, "b*": 1, "C*": 1}, "sunlight_absorbed_by_an_opaque_piece_percent": 46, "daylight_through_a_10_nm_film_percent": 25, "width_of_hyperbolic_range_eV": 0.0, "absorption_of_a_small_sphere_in_water_um2_per_um3": {"400 to 700 nm": 14, "700 to 1350 nm": 6.2}, "mean_interband_ε2_from_800_to_2500_nm": 34}, "structure": {"cell": {"a": 9.748, "b": 11.497, "c": 5.807}, "sites": [["La", "8j", 0.2416, 0.3714, 0], ["Ni", "4a", 0, 0, 0.25], ["Ni", "8j", 0.1127, 0.6309, 0], ["Si", "4b", 0.5, 0, 0.25], ["Si", "8g", 0, 0.2431, 0.25], ["Si", "8j", 0.1399, 0.1116, 0]], "relaxed_in": "r²SCAN", "starting_structure": "a calculated one from the Alexandria database"}, "ground_state": {"method": "r²SCAN", "program": "dft", "energy_above_hull_meV_per_atom": 0, "magnetic_order": "none"}, "notes_on_the_results": {"notes": ["The free electrons' plasma energy is 3.26 eV (2.4 along a, 3.5 along b and 3.7 along c). The plasmon is given for light polarised along c, where the crystal conducts best. That polarisation's ε₁ first rises through zero at 1.48 eV, but with an ε₂ of 19 that is too damped to count as a plasmon. The lowest zero that is sharp, or has little loss, is the plasmon at 15.75 eV.", "For light polarised along c, the ε₂ of the transitions between bands is already over 1 at 0.3 eV, the lowest energy that is looked at, so no onset is given. A clear window, in which it stays under 1 just above the plasmon, is looked for only where the plasmon lies under 5 eV.", "At 633 nm, depending on the polarisation, it reflects 46% along a, 52% along b and 51% along c, a contrast of 6 points.", "The absorption of a small sphere of it in water has no strong, clear peak between 0.5 and 5 eV, but rises to 41 μm² per μm³ by 5 eV. The sphere's plasmon needs ε₁ near −3.5 and a small ε₂.", "From 2.83 eV to 3.72 eV, ε₁ is negative for one polarisation and positive for another, and that is the widest of several such stretches. But to count as hyperbolic it has to be larger in size than ε₂ in both, and no such range is 0.05 eV wide. Within that stretch it comes nearest at 3.04 eV, where ε is 4.0 + 14i along a, 0.98 + 14i along b and −1.8 + 15i along c."]}, "run_times": {"this_property": ["r²SCAN single point with independent-particle optics (20 atoms, 256 k-points, 128-point k-mesh for the optics, 273 bands, k·p interpolation between the k-points): 2.3 min on 16 vCPUs (AMD EPYC)."]}}